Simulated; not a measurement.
{"formula": "Ca2Ag2Au", "space_group": "C2/m", "property": "orbital make-up of the electronic states", "method": {"name": "r²SCAN, with Löwdin's projections of the states", "program": "our DFT code", "known_error": "In our tests on 61 crystals, our DFT code and VASP agreed within 0.05 eV on a centre and 1 point on a share nine times in ten, but another choice of orbitals often changes a share by 10 to 60% of itself, and typically moves a centre by 0.1 eV, or by 0.3 for an early metal's d and 0.7 for a metal's p."}, "notes": ["Our DFT code projects the states on free atoms' orbitals, made orthogonal by Löwdin's method, and our own script averages over energy, so counts and shares are approximate.", "A shell's centre is the mean energy of the middle 80% of its filled states, over all its element's atoms, and its marks are the means around their 10% and 90% points. Its count includes its share of the bonds, so a formally empty shell has one too.", "Energies are from the Fermi level, and states are counted down to −12 eV. A shell may have gaps between its marks, so its centre is a mean and needn't be a level. Weight in a distant band can pull a mark far out, and the centre too.", "Densities of states are of both spins, and are converged to about 5%, except beside narrow peaks and in dips. Those at the Fermi level are averaged over about 0.1 eV, so beside a steep edge they take in its tail.", "The empty d shell of Ca is projected on for the shares, and not for the counts.", "The d shell of Ca is wide enough to take in part of the neighbours' states, so its weight at the Fermi level can be too high.", "These states are calculated without spin–orbit coupling, which would split Au 5d."], "caution": "Some of these results are doubtful; see the notes after them.", "values": {"filled_shells": {"Ag 4d": {"electrons_per_atom": 9.9, "centre_eV": -5.0, "lower_mark_eV": -5.8, "upper_mark_eV": -3.9}, "Au 5d": {"electrons_per_atom": 9.8, "centre_eV": -4.78, "lower_mark_eV": -5.8, "upper_mark_eV": -3.7}}, "states_at_the_fermi_level_per_eV_per_atom": 0.4, "mean_states_per_eV_per_atom_in_ranges_from_the_fermi_level": {"−1.5 to 0 eV": 0.31, "−0.3 to 0 eV": 0.35, "0 to 0.3 eV": 0.44, "0 to 1.5 eV": 0.57}, "shares_at_the_fermi_level_percent": {"Ca 3d": 40, "Ag 4d": 2, "Au 5d": 2, "the rest": 55}, "states_at_the_fermi_level_per_eV_per_atom_of_its_element": {"Ca 3d": 0.4, "Ag 4d": 0.024, "Au 5d": 0.037}}, "structure": {"cell": {"a": 10.727, "b": 4.2, "c": 11.587, "beta": 111.38}, "sites": [["Ca", "4i", -0.0003, 0, 0.3334], ["Ca", "4i", 0.1879, 0, 0.1165], ["Ag", "4i", 0.3552, 0, 0.4569], ["Ag", "4i", 0.4683, 0, 0.1066], ["Au", "4i", 0.2968, 0, 0.6836]], "relaxed_in": "r²SCAN", "starting_structure": "a calculated one from the Alexandria database"}, "ground_state": {"method": "r²SCAN", "program": "our DFT code", "energy_above_hull_meV_per_atom": 46, "magnetic_order": "none"}, "notes_on_the_results": {"notes": ["Within 1.5 eV of the Fermi level the density of states, per eV and atom and averaged over about 0.1 eV, is highest (0.71) at the upper end of that range. Within 1.5 eV of the Fermi level it is lowest (0.24) at −1.40 eV.", "The rest of the states lies in shells that aren't named, such as most elements' outer s, or in no orbital, as between the atoms. At the Fermi level it is so large that the named shells are a poor description. Most metals' empty p shells aren't projected on, so their neighbours' counts and shares take in part of that weight."]}, "run_times": {"this_property": ["Our DFT code, r²SCAN single point with density of states, 2 runs (10 atoms, 9×9×9 k-mesh, 17×17×17 k-mesh for the density of states): 2.1 to 2.2 min each on 16 vCPUs (AMD EPYC).", "Of these, the runs added for the analysis of the shells (methods run: r²SCAN) used 34 vCPU-minutes.", "Of these, the runs added for the analysis of the Fermi level (methods run: r²SCAN) used 36 vCPU-minutes.", "A calculation may also rest on runs that weren't added for it."]}}